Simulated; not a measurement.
{"formula": "BaPdPtAu3", "space_group": "P-6m2", "property": "optical response and colour of a metal", "method": {"name": "r²SCAN", "program": "dft", "known_error": "In our tests on 21 metals, its reflectance near 633 nm missed the measured one by 4 percentage points in the median, but by 19 to 28 in copper, TiN and AuAl₂, and in an earlier test by 38 in VN."}, "notes": ["The spectrum is that of independent particles, without local fields or spin–orbit coupling. The free electrons' damping isn't calculated, but taken as 0.1 eV. The transitions between bands are smeared by 0.1 eV, and their lifetimes, which would smooth peaks and dips, are left out.", "A reflectance is a flat surface's at normal incidence, and the colour is that of its mirror reflection in daylight. They and ε are means over polarisations. The film is free-standing and has that mean ε, and the sunlight is AM1.5G. The sphere is far smaller than the wavelength, and a value for a range is a mean over photon energy. The dip is the lowest clear local minimum from 390 to 750 nm, and its place is only rough.", "r²SCAN puts the filled d bands of Au too high, so any transitions from them begin too low, in a true metal by some tenths of an eV.", "The lowest plasmon is taken as the first energy at which ε₁ rises through zero with an ε₂ under 2, or under 5 if that zero is sharp. The strongest peak of energy loss can lie far higher. Over 8 eV ε₁ often grazes zero, so the plasmon can be many eV wide, and another zero could have counted. Its energy hasn't been tested against measurement."], "structure": {"cell": {"a": 5.684, "c": 4.485}, "sites": [["Ba", "1a", 0, 0, 0], ["Pd", "1c", "1/3", "2/3", 0], ["Pt", "1e", "2/3", "1/3", 0], ["Au", "3k", 0.4997, 0.5003, 0.5]], "relaxed_in": "r²SCAN", "starting_structure": "a calculated one from the Open Quantum Materials Database"}, "values": {"unscreened_plasma_energy_of_free_electrons_eV": 4.69, "least_unscreened_plasma_energy_over_polarisations_eV": 4.5, "polarisation_of_plasmon_and_onset": "along c", "lowest_plasmon_eV": 22.72, "interband_onset_eV": null, "reflectance_percent": {"450 nm": 48, "550 nm": 48, "633 nm": 53, "650 nm": 55}, "permittivity_at_633_nm": {"ε1": -3.1, "ε2": 14}, "dip_in_reflectance": {"wavelength_nm": 560, "reflectance_percent": 48}, "interband_ε2": {"0.5 eV": 11, "0.75 eV": 18, "1 eV": 23, "1.25 eV": 26, "1.5 eV": 28, "2 eV": 13, "3 eV": 10, "5 eV": 4.6}, "plasmonic_quality_−ε1/ε2_at_633_nm": 0.22, "colour_CIELAB": {"L*": 76, "a*": 0, "b*": 1, "C*": 1}, "sunlight_absorbed_by_an_opaque_piece_percent": 44, "daylight_through_a_10_nm_film_percent": 31, "width_of_hyperbolic_range_eV": 0.0, "absorption_of_a_small_sphere_in_water_um2_per_um3": {"400 to 700 nm": 19, "700 to 1350 nm": 5.9}, "mean_interband_ε2_from_800_to_2500_nm": 22}, "ground_state": {"method": "r²SCAN", "program": "dft", "energy_above_hull_meV_per_atom": 27, "magnetic_order": "none"}, "notes_on_the_results": {"notes": ["The free electrons' plasma energy is 4.69 eV (4.5 across c and 5.1 along c). The plasmon is given for light polarised along c, where the crystal conducts best. That polarisation's ε₁ first rises through zero at 0.82 eV, but with an ε₂ of 17 that is too damped to count as a plasmon. The lowest zero that is sharp, or has little loss, is the plasmon at 22.72 eV.", "Up to 8 eV, the mean ε₂ of the transitions between bands has a local peak of 30 at 1.4 eV. For light polarised along c, the ε₂ of the transitions between bands is already over 1 at 0.3 eV, the lowest energy that is looked at, so no onset is given. A clear window, in which it stays under 1 just above the plasmon, is looked for only where the plasmon lies under 5 eV.", "At 633 nm, by axis, ε is 1.0 + 13i across c and −11 + 15i along c. Depending on the polarisation, it reflects 46% across c and 67% along c, a contrast of 22 points by the unrounded values.", "The absorption of a small sphere of it in water has no strong, clear peak between 0.5 and 5 eV, but rises to 81 μm² per μm³ by 5 eV. The sphere's plasmon needs ε₁ near −3.5 and a small ε₂.", "From 1.76 eV to 3.32 eV, ε₁ is negative for one polarisation and positive for another, and that is the widest of several such stretches. But to count as hyperbolic it has to be larger in size than ε₂ in both, and no such range is 0.05 eV wide. Within that stretch it comes nearest at 2.24 eV, where ε is 3.1 + 13i across c and −5.7 + 16i along c."]}, "run_times": {"this_property": ["r²SCAN single point with independent-particle optics (6 atoms, 640 k-points, 104 bands, k·p interpolation between the k-points): 76 s on 4 vCPUs (AMD EPYC)."]}}